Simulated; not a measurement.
{"formula": "Sr2YNi2AlO7", "space_group": "Ima2", "property": "refractive index and optical absorption", "method": {"name": "r²SCAN+U by independent particles, moved to HSE06's gap, without excitons, local fields, phonons or spin–orbit coupling", "program": "dft", "known_error": "We have no test on magnets, and in our tests on 54 other crystals with direct gaps over 1.2 eV, it missed the refractive index measured below the gap by 3% on average."}, "notes": ["In a magnet one shift for all transitions is crude, and those within an ion's own shell, which colour many such crystals, are missing.", "The onsets share the error of HSE06's gap. In our tests on 44 magnetic insulators of 3d metals, HSE06 missed the measured gap, mostly an edge of absorption, by 0.7 eV on average, and was usually too wide.", "The remaining notes are on the crystal's structure and ground state.", "In our tests on oxides of divalent Mn or Ni, the gap in r²SCAN with a U was mostly too narrow, by up to 1.8 eV.", "r²SCAN+U can choose the wrong magnetic order, or give one to a crystal that really has none."], "structure": {"cell": {"a": 21.712, "b": 5.614, "c": 5.481}, "sites": [["Sr", "8c", 0.1515, 0.0161, 0], ["Y", "4a", 0, 0, -0.005], ["Ni", "8c", 0.0836, 0.4993, 0.0022], ["Al", "4b", 0.25, 0.5757, 0.9719], ["O", "4b", 0.25, 0.6656, 0.6601], ["O", "8c", 0.0636, 0.2316, 0.2348], ["O", "8c", 0.0703, 0.7309, 0.2721], ["O", "8c", 0.1785, 0.0578, 0.5218]], "relaxed_in": "r²SCAN+U (U = 2.4 eV on Ni)", "starting_structure": "a calculated one from the Materials Project"}, "values": {"refractive_index_at_long_wavelengths": 1.91, "electronic_permittivity": 3.65, "refractive_index_at_589_nm": 1.95, "refractive_index_at_589_nm_by_polarisation": {"along a": 1.92, "along b": 1.98, "along c": 1.96}, "birefringence_at_long_wavelengths": 0.047, "birefringence_at_589_nm": 0.057, "abbe_number": 30, "onset_of_direct_absorption_at_1_per_μm_eV": 3.78, "onset_above_band_gap_eV": 1.01, "onset_of_direct_absorption_at_10_per_μm_eV": 4.8, "direct_absorption_at_589_nm_per_μm": 0, "efficiency_of_an_ideal_solar_cell_0.5_μm_thick_by_direct_absorption_percent": 0.7}, "ground_state": {"method": "r²SCAN+U", "program": "dft", "energy_above_hull_meV_per_atom": 54, "magnetic_order": "antiferromagnetic"}, "notes_on_the_results": {"notes": ["Every transition is moved up by 1.01 eV, which makes the least direct gap 3.23 eV, as in HSE06. The band gap in HSE06 is 2.77 eV, and without phonons nothing is absorbed between the two.", "The transition across r²SCAN+U's least direct gap is forbidden or nearly so: its Kane energy 2|p|²/m is under 0.01 eV. The first transition at that point whose mean Kane energy is 1 eV or more lies 1.88 eV higher.", "Direct absorption that is under 1 per μm, but can still matter in a thick piece, begins at the least direct gap of 3.23 eV.", "Some polarisation reaches 1 per μm at 3.66 eV, and at 4.31 eV all of them do, a spread of 0.66 eV. By axis, it is first reached at 4.31 eV along a, 3.67 eV along b and 3.66 eV along c. In between, the strongest absorption falls back to 1.2 per μm, at 4.23 eV.", "Up to 10 eV, the mean ε₂, smoothed by 0.1 eV, has a peak of 2.4 at 5.0 eV.", "Sunlight (AM1.5G) offers 3.3 mA/cm² above the band gap of 2.77 eV, of which a film 500 nm thick on a mirror, with no reflection at its front, absorbs 0.3 by direct transitions. With only the radiative loss of a perfect absorber with that gap, a film's efficiency would be 0.7%. With so indirect a gap a real film also absorbs with a phonon's help, as silicon does, and could be far more efficient."]}, "run_times": {"this_property": ["HSE06 single point with band energies (52 atoms, 12 k-points, bands at 8 k-points, spin-polarised): 2.7 min on 32 vCPUs (AMD EPYC).", "r²SCAN+U single point with independent-particle optics (52 atoms, 64 k-points, 16-point k-mesh for the optics, 471 bands, k·p interpolation between the k-points, spin-polarised): 5.0 min on 16 vCPUs (AMD EPYC).", "r²SCAN+U single point with independent-particle optics (52 atoms, 64 k-points, 1 k-point for the optics, 172 empty bands, spin-polarised): 9.2 min on 16 vCPUs (AMD EPYC).", "Together these used 5.2 vCPU-hours."]}}